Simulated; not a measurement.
{"formula": "KGd(CO3)2", "space_group": "C2/c", "property": "infrared spectrum", "method": {"name": "r²SCAN, from the harmonic vibrations at Γ and the Born charges, with those charges from Berry phases, and with the electronic permittivity in HSE06", "program": "dft", "known_error": "In our tests of r²SCAN on 200 measured infrared and Raman lines of 41 crystals, half of the frequencies were within 1.6% and nine in ten within 7%, soft ones worst, but no intensity was compared with a measurement; none of those tests was on a magnet."}, "notes": ["In our tests HSE06's electronic permittivity was 5% below the measured one in MnO, and 7 to 25% below PBEsol+U's in four oxides.", "By symmetry, the optical modes are 14Ag + 16Bg, seen in Raman spectra alone; and 13Au + 14Bu, seen in infrared spectra alone.", "Only a few kinds of bond are examined in naming a mode's motion, so it may also stretch others.", "The lines are at their harmonic, transverse frequencies. Stability away from Γ wasn't calculated. Intensities are areas, averaged over directions and for a mole of the formula as it's written. A relative one has the largest as 100, and is null where symmetry forbids the line. Brackets give the direction of the field that is absorbed. Only the main shares of the kinetic energy are given.", "The remaining notes are on the crystal's structure and ground state.", "The gap in r²SCAN is typically 20 to 30% too narrow, by our tests.", "r²SCAN can choose the wrong magnetic order, or give one to a crystal that really has none."], "caution": "Some of these results are doubtful; see the notes after them.", "values": {"infrared_active_lines": 27, "strongest_line_cm-1": 1518, "its_intensity_km_per_mol": 2907, "total_intensity_km_per_mol": 8406, "highest_polar_longitudinal_frequency_cm-1": 1650, "lines": [{"frequency_cm-1": 71, "symmetry": "Bg", "relative_intensity": null, "raman_active": true, "kinetic_energy": "Gd 57%, O 26%"}, {"frequency_cm-1": 72, "symmetry": "Ag", "relative_intensity": null, "raman_active": true, "kinetic_energy": "Gd 53%, O 35%"}, {"frequency_cm-1": 81, "symmetry": "Bu (⊥ b)", "relative_intensity": 0, "raman_active": false, "kinetic_energy": "K 58%, O 37%"}, {"frequency_cm-1": 86, "symmetry": "Bg", "relative_intensity": null, "raman_active": true, "kinetic_energy": "O 71%, K 16%", "motion": "turns CO₃ groups"}, {"frequency_cm-1": 103, "symmetry": "Au (∥ b)", "relative_intensity": 0, "raman_active": false, "kinetic_energy": "O 38%, K 37%, Gd 19%"}, {"frequency_cm-1": 109, "symmetry": "Ag", "relative_intensity": null, "raman_active": true, "kinetic_energy": "K 58%, Gd 19%, O 18%"}, {"frequency_cm-1": 111, "symmetry": "Bu (⊥ b)", "relative_intensity": 0, "raman_active": false, "kinetic_energy": "O 69%"}, {"frequency_cm-1": 112, "symmetry": "Bg", "relative_intensity": null, "raman_active": true, "kinetic_energy": "K 62%, O 33%"}, {"frequency_cm-1": 122, "symmetry": "Bg", "relative_intensity": null, "raman_active": true, "kinetic_energy": "K 78%"}, {"frequency_cm-1": 123, "symmetry": "Au (∥ b)", "relative_intensity": 0, "raman_active": false, "kinetic_energy": "O 82%"}, {"frequency_cm-1": 124, "symmetry": "Bu (⊥ b)", "relative_intensity": 1, "raman_active": false, "kinetic_energy": "K 67%, O 18%"}, {"frequency_cm-1": 135, "symmetry": "Ag", "relative_intensity": null, "raman_active": true, "kinetic_energy": "O 75%"}, {"frequency_cm-1": 137, "symmetry": "Bg", "relative_intensity": null, "raman_active": true, "kinetic_energy": "Gd 68%, O 22%"}, {"frequency_cm-1": 147, "symmetry": "Bg", "relative_intensity": null, "raman_active": true, "kinetic_energy": "O 77%"}, {"frequency_cm-1": 147, "symmetry": "Au (∥ b)", "relative_intensity": 1, "raman_active": false, "kinetic_energy": "O 60%, K 33%"}, {"frequency_cm-1": 151, "symmetry": "Ag", "relative_intensity": null, "raman_active": true, "kinetic_energy": "O 65%, K 16%"}, {"frequency_cm-1": 158, "symmetry": "Bu (⊥ b)", "relative_intensity": 2, "raman_active": false, "kinetic_energy": "O 66%, Gd 25%"}, {"frequency_cm-1": 169, "symmetry": "Bu (⊥ b)", "relative_intensity": 5, "raman_active": false, "kinetic_energy": "O 60%, K 26%"}, {"frequency_cm-1": 170, "symmetry": "Bg", "relative_intensity": null, "raman_active": true, "kinetic_energy": "O 62%, Gd 24%"}, {"frequency_cm-1": 181, "symmetry": "Au (∥ b)", "relative_intensity": 3, "raman_active": false, "kinetic_energy": "O 81%"}, {"frequency_cm-1": 185, "symmetry": "Ag", "relative_intensity": null, "raman_active": true, "kinetic_energy": "O 97%", "motion": "turns CO₃ groups"}, {"frequency_cm-1": 199, "symmetry": "Bu (⊥ b)", "relative_intensity": 0, "raman_active": false, "kinetic_energy": "O 84%"}, {"frequency_cm-1": 209, "symmetry": "Ag", "relative_intensity": null, "raman_active": true, "kinetic_energy": "O 85%", "motion": "turns CO₃ groups"}, {"frequency_cm-1": 211, "symmetry": "Bg", "relative_intensity": null, "raman_active": true, "kinetic_energy": "O 83%"}, {"frequency_cm-1": 219, "symmetry": "Au (∥ b)", "relative_intensity": 6, "raman_active": false, "kinetic_energy": "O 83%", "motion": "turns CO₃ groups"}, {"frequency_cm-1": 223, "symmetry": "Bu (⊥ b)", "relative_intensity": 8, "raman_active": false, "kinetic_energy": "O 73%, Gd 19%", "motion": "stretches Gd–O"}, {"frequency_cm-1": 239, "symmetry": "Bg", "relative_intensity": null, "raman_active": true, "kinetic_energy": "O 82%", "motion": "stretches Gd–O"}, {"frequency_cm-1": 247, "symmetry": "Ag", "relative_intensity": null, "raman_active": true, "kinetic_energy": "O 72%", "motion": "shifts CO₃ groups"}, {"frequency_cm-1": 254, "symmetry": "Au (∥ b)", "relative_intensity": 8, "raman_active": false, "kinetic_energy": "O 76%", "motion": "shifts CO₃ groups"}, {"frequency_cm-1": 273, "symmetry": "Bu (⊥ b)", "relative_intensity": 11, "raman_active": false, "kinetic_energy": "O 76%, Gd 17%", "motion": "stretches Gd–O"}, {"frequency_cm-1": 276, "symmetry": "Bg", "relative_intensity": null, "raman_active": true, "kinetic_energy": "O 79%", "motion": "shifts CO₃ groups"}, {"frequency_cm-1": 335, "symmetry": "Au (∥ b)", "relative_intensity": 0, "raman_active": false, "kinetic_energy": "O 92%", "motion": "turns CO₃ groups"}, {"frequency_cm-1": 336, "symmetry": "Ag", "relative_intensity": null, "raman_active": true, "kinetic_energy": "O 93%", "motion": "turns CO₃ groups"}, {"frequency_cm-1": 661, "symmetry": "Bu (⊥ b)", "relative_intensity": 0, "raman_active": false, "kinetic_energy": "O 92%", "motion": "bends CO₃ groups"}, {"frequency_cm-1": 667, "symmetry": "Au (∥ b)", "relative_intensity": 0, "raman_active": false, "kinetic_energy": "O 92%", "motion": "bends CO₃ groups"}, {"frequency_cm-1": 668, "symmetry": "Bg", "relative_intensity": null, "raman_active": true, "kinetic_energy": "O 92%", "motion": "bends CO₃ groups"}, {"frequency_cm-1": 673, "symmetry": "Ag", "relative_intensity": null, "raman_active": true, "kinetic_energy": "O 91%", "motion": "bends CO₃ groups"}, {"frequency_cm-1": 737, "symmetry": "Bu (⊥ b)", "relative_intensity": 0, "raman_active": false, "kinetic_energy": "O 91%", "motion": "bends CO₃ groups"}, {"frequency_cm-1": 740, "symmetry": "Bg", "relative_intensity": null, "raman_active": true, "kinetic_energy": "O 90%", "motion": "bends CO₃ groups"}, {"frequency_cm-1": 746, "symmetry": "Ag", "relative_intensity": null, "raman_active": true, "kinetic_energy": "O 91%", "motion": "bends CO₃ groups"}, {"frequency_cm-1": 756, "symmetry": "Au (∥ b)", "relative_intensity": 0, "raman_active": false, "kinetic_energy": "O 89%", "motion": "bends CO₃ groups"}, {"frequency_cm-1": 845, "symmetry": "Bu (⊥ b)", "relative_intensity": 4, "raman_active": false, "kinetic_energy": "C 80%, O 20%", "motion": "bends CO₃ groups"}, {"frequency_cm-1": 847, "symmetry": "Bg", "relative_intensity": null, "raman_active": true, "kinetic_energy": "C 79%, O 21%", "motion": "bends CO₃ groups"}, {"frequency_cm-1": 847, "symmetry": "Au (∥ b)", "relative_intensity": 0, "raman_active": false, "kinetic_energy": "C 78%, O 22%", "motion": "bends CO₃ groups"}, {"frequency_cm-1": 850, "symmetry": "Ag", "relative_intensity": null, "raman_active": true, "kinetic_energy": "C 79%, O 21%", "motion": "bends CO₃ groups"}, {"frequency_cm-1": 1101, "symmetry": "Bu (⊥ b)", "relative_intensity": 4, "raman_active": false, "kinetic_energy": "O 97%", "motion": "stretches C–O symmetrically"}, {"frequency_cm-1": 1101, "symmetry": "Au (∥ b)", "relative_intensity": 0, "raman_active": false, "kinetic_energy": "O 98%", "motion": "stretches C–O symmetrically"}, {"frequency_cm-1": 1102, "symmetry": "Bg", "relative_intensity": null, "raman_active": true, "kinetic_energy": "O 99%", "motion": "stretches C–O symmetrically"}, {"frequency_cm-1": 1110, "symmetry": "Ag", "relative_intensity": null, "raman_active": true, "kinetic_energy": "O 99%", "motion": "stretches C–O symmetrically"}, {"frequency_cm-1": 1353, "symmetry": "Bu (⊥ b)", "relative_intensity": 95, "raman_active": false, "kinetic_energy": "C 71%, O 29%", "motion": "stretches C–O antisymmetrically"}, {"frequency_cm-1": 1401, "symmetry": "Ag", "relative_intensity": null, "raman_active": true, "kinetic_energy": "C 71%, O 29%", "motion": "stretches C–O antisymmetrically"}, {"frequency_cm-1": 1409, "symmetry": "Bg", "relative_intensity": null, "raman_active": true, "kinetic_energy": "C 71%, O 29%", "motion": "stretches C–O antisymmetrically"}, {"frequency_cm-1": 1415, "symmetry": "Au (∥ b)", "relative_intensity": 5, "raman_active": false, "kinetic_energy": "C 71%, O 29%", "motion": "stretches C–O antisymmetrically"}, {"frequency_cm-1": 1509, "symmetry": "Ag", "relative_intensity": null, "raman_active": true, "kinetic_energy": "C 73%, O 26%", "motion": "stretches C–O antisymmetrically"}, {"frequency_cm-1": 1518, "symmetry": "Au (∥ b)", "relative_intensity": 100, "raman_active": false, "kinetic_energy": "C 73%, O 27%", "motion": "stretches C–O antisymmetrically"}, {"frequency_cm-1": 1518, "symmetry": "Bg", "relative_intensity": null, "raman_active": true, "kinetic_energy": "C 73%, O 27%", "motion": "stretches C–O antisymmetrically"}, {"frequency_cm-1": 1521, "symmetry": "Bu (⊥ b)", "relative_intensity": 32, "raman_active": false, "kinetic_energy": "C 73%, O 27%", "motion": "stretches C–O antisymmetrically"}]}, "structure": {"cell": {"a": 8.458, "b": 9.683, "c": 6.962, "beta": 110.51}, "sites": [["K", "4e", 0, 0.1261, 0.25], ["Gd", "4e", 0, 0.5967, 0.25], ["C", "8f", 0.233, 0.3777, 0.2598], ["O", "8f", 0.0879, 0.3834, 0.1094], ["O", "8f", 0.173, 0.2277, 0.7151], ["O", "8f", 0.229, 0.0192, 0.6171]], "relaxed_in": "r²SCAN", "starting_structure": "a calculated one from the Materials Project"}, "ground_state": {"method": "r²SCAN", "program": "dft", "energy_above_hull_meV_per_atom": 0, "magnetic_order": "antiferromagnetic", "kind_of_order_is_decided_in_this_method": false}, "notes_on_the_results": {"notes": ["The second strongest line, at 1353 cm⁻¹, is 95% as strong as the strongest, so a small error could make them change places.", "The Born charges, as means over directions and each element's atoms, are 1.19 for K, 4.09 for Gd, 2.37 for C and −1.67 for O. A line's dipole needn't follow from the mean Born charges, since their principal values run from 0.33 to 3.97 for C and from −3.70 to −0.69 for O.", "The remaining notes are on the crystal's structure and ground state.", "The magnetic order is undecided, since the lowest states are too close to rank with confidence."]}, "run_times": {"this_property": ["r²SCAN finite-difference Γ-point phonons with their ground state (20 atoms, 45 k-points, spin-polarised): 8.0 min on 16 vCPUs (AMD EPYC).", "r²SCAN single point with Berry-phase polarisation, 33 runs (20 atoms, 4×4×4 k-mesh, spin-polarised): 12 to 24 s each on 16 vCPUs, summing to 10 min.", "HSE06 single point (20 atoms, 12 k-points, spin-polarised): 28 s on 16 vCPUs (AMD EPYC).", "HSE06 DFPT permittivity and Born charges with their ground state (20 atoms, 12 k-points, further k-points of its own for the field's response, spin-polarised): 5.7 min on 16 vCPUs (AMD EPYC).", "Together these used 6.5 vCPU-hours."]}}